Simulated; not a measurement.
{"property": "capture of carriers at a defect's level", "host": "Hf₀.₅Zr₀.₅O₂ in hafnia's polar orthorhombic form, with Hf and Zr in alternate (001) planes", "formula": "HfZrO4", "space_group": "Pc", "defect": "C on a site of O next to Y on a site of Zr", "symbol": "C_O–Y_Zr", "level": "(0/-1)", "lies_on": "site 2 of O's 4 kinds (2 Hf and 1 Zr at a mean 2.11 Å in the crystal)", "method": "Every value is calculated by DFT, and not measured, in our plane-wave PAW DFT code. Each is under its method's name: the screened hybrid HSE06; DD-r²SCAN, which is r²SCAN with a share of 1/ε∞ = 0.205 of unscreened exact exchange; the middle-range hybrid HISS; or plain r²SCAN, whose gap is too narrow. The cell has 144 sites, on r²SCAN's lattice, with one mean-value k-point and smooth cutoffs centred on 510 eV (HSE06 and HISS) and 540 eV (DD-r²SCAN and r²SCAN). Each charge's start came from a search of many sites, shapes and spins in r²SCAN and HSE06, on an earlier build. HSE06 relaxed those starts. To find two states that a downhill path joins, one charge's structure is then given the other charge and relaxed. Each method relaxed both states at those spins, and followed each along the line through the minima, with closed shells kept unpolarised. Lower electronic states were searched for at both minima's structures, and not at the other points. The points take a looser SCF tolerance than the default, which moved a test's energy by under 0.2 meV. Where the carrier leaves its orbital on the defect, the difference of the two curves is extended as a straight line. Levels have Kumagai and Oba's correction (Phys. Rev. B 89, 195205), and count from that method's own band edges. The ions beyond the cell are added, as a second vibration that a point charge displaces, to the relaxation energies, Huang–Rhys factors, light, barriers and cross-sections. Cross-sections follow Alkauskas, Yan and Van de Walle (Phys. Rev. B 90, 075202), on each method's anharmonic curves. All take HSE06's electron–phonon coupling with the bands within 26 meV of the edge, uncorrected for the cell's charge, and a point charge's Sommerfeld factor at HSE06's harmonic mean mass. That analysis is by our own code. There is no spin–orbit coupling, dispersion term, vibrational entropy or narrowing of the gap by vibrations.", "lab_check": {"result": "This kind missed most of the marks that were set before it was compared with measurements. Only its levels passed. The figures are HSE06's, mostly for Si, Ge and GaN, and no gate oxide or silicon nitride was checked.", "levels": "Passed in HSE06 and DD-r²SCAN, and missed in the other two. 55 of 57 were found, and missed by 0.13 eV on average (10% of the gap), and by up to 0.67. DD-r²SCAN's missed by 0.13, HISS's by 0.18 and r²SCAN's by 0.28. Differences within a host missed by 0.14 eV, which is 90% of their mean size, though those over 0.2 eV had the right sign in 93% of pairs. The only three in oxides (Ga₂O₃ and ZnO) were all about 0.4 eV too shallow (34 to 71% of their depth). HSE06's gaps of GaN and AlN are 8% too narrow, and the other hybrids' 5 to 16% too wide. Oxides' gaps may be further off.", "relaxation_energies": "Missed. 20 were too large by 0.17 eV on average (53% of the measured mean), as an offset and not a factor, and the other hybrids' were larger still. In GaN about 0.07 eV of that comes from how the measured ones are defined. Changes within a host were good to 28%, and those over 0.1 eV had the right sign in 96% of pairs. Ten phonon energies were 37% too low, largely as they leave out the ions beyond the cell.", "light": "Missed. All 16 energies were too low, by 0.45 eV on average (17%; DD-r²SCAN's missed by 12% and HISS's by 11%) and by up to 1.3 in ZnO, though changes over 0.2 eV within a host all had the right sign. Ten widths in GaN were within 11% on average, but their order was unreliable.", "cross_sections": "Missed badly. 30 of 44 got a value. The 16 that release under three times their relaxation energy were off by a median factor of 10, and by up to 10⁵. The other 14 were off by a median factor of about 6,000, and by up to 10¹⁰ or more, nearly all too low, as were all 7 at attractive centres.", "barriers": "Missed. The cross-sections' own had a value for only 11, which missed by 0.02 eV on average, or as much as their size. Of the 16 classical barriers on the curves, 8 were under 0.1 eV, and the rest were 0.12 to 2.3 eV. So a high barrier or a small cross-section here doesn't show that the real capture is slow."}, "known_error": "A random sample, of 69 levels of 25 defects, was repeated in HSE06 in a cell about twice as large, at one k-point. In gaps over 2 eV the levels moved by 0.3% of the gap on average, the relaxation energies by 1.5% of their mean and the barriers by 5% of theirs. In narrower gaps those were 1.3%, 7% and 27%, the last mostly in a few cases. Cross-sections typically moved under twofold, but at worst by over 10⁵ (in Ge). By the later, fuller set of those repeats, about one in nine distances between the minima, and one in seven Huang–Rhys factors, moved by 10% or more. Searching 26 crossings in all coordinates changed their barriers by about 20% of their mean, and lowered 5 by over 0.1 eV. In a small cell, VASP's HSE06 repeated 172 sums of the two relaxation energies to 0.3% of their mean in the wider gaps, and to 0.5% in the narrower. In one more it ended in another electronic state, and was 55% higher. A barrier that rests on an extended curve is rough. Searching 61 defects again, with three times the random moves, found a lower state at 7 of their 183 stable charges (4%).", "definitions": "Q is the mass-weighted distance along the straight line from the higher charge's minimum (x = 0) to the lower's (x = 1). A charge's relaxation energy is its energy at the other's structure above its own minimum. Its phonon energy is from the cell's curvature along Q about that minimum, and its Huang–Rhys factor counts the phonons in its relaxation. A barrier on the curves is the least classical energy at which the two states meet, with the carrier at its band's edge. Tunnelling or a crossing off the line can make a real activation energy far lower, and a repulsive centre's field adds to it. Marcus's is (released − λ)²/4λ, for the mean relaxation energy λ, where the two are within twofold. A capture is inverted if it releases more than the final charge's relaxation energy. Light's energies are vertical ones, between the level and that band's edge. They're given where they lie in the gap and both charges keep the carrier on the defect, and don't show that it glows. A width is at half height, for a Gaussian. It takes one vibration along the line for all those in the cell, and so is narrower than they would give wherever soft and stiff ones both take part. A cross-section is for direct capture by many phonons alone, into one final structure, and is the coefficient over √(3kT/m), with the density-of-states mass. It leaves out capture through excited or hydrogen-like states, other vibrations, Auger capture and light, so a real one can be far larger. The carrier is taken to be in its band, though many oxides trap holes by themselves. A host's atom between the sites, with an empty site beside it, has sometimes just swung aside by about 1 Å, with its bonds whole. A small v is a vacancy.", "notes_with_values_in_HSE06_unless_they_name_another_method": ["In this host HSE06 traps a hole with no defect, about 0.35 eV from its band's edge. So a defect binds one only by as much as its level is deeper than that.", "Some of these results are doubtful; see the notes after them."], "band_gap_eV": {"HSE06": 5.62, "DD-r²SCAN": 6.33, "HISS": 6.49, "r²SCAN": 4.47}, "level_above_valence_band_eV": {"HSE06": 3.45, "DD-r²SCAN": 3.89, "HISS": 4.15, "r²SCAN": 2.67}, "distance_between_the_minima_u½Å": {"HSE06": 3.43, "DD-r²SCAN": 3.42, "HISS": 3.57, "r²SCAN": 3.33}, "longest_move_of_an_atom_Å": {"HSE06": 0.3, "DD-r²SCAN": 0.3, "HISS": 0.31, "r²SCAN": 0.29}, "part_of_each_relaxation_energy_from_ions_beyond_the_cell_eV": 0.29, "states": [{"charge": 0, "net_spin_μB": 1, "structure_in_HSE06": "One C lies 0.68 Å from a 3-fold site of O, with 1 O at 1.41 Å, 2 Hf at 2.18 to 2.21 Å, 1 Y at 2.52 Å and 1 Zr at 2.72 Å. One Y lies on a 7-fold site of Zr, with 7 O at 2.15 to 2.99 Å and 1 C at 2.52 Å. Those two atoms are 2.52 Å apart. Of the host's other atoms, these have drawn apart: Hf–O from 2.14 to 2.88 Å.", "relaxation_energy_eV": {"HSE06": 1.26, "DD-r²SCAN": 1.29, "HISS": 1.36, "r²SCAN": 1.18}, "phonon_energy_meV": {"HSE06": 26, "DD-r²SCAN": 27, "HISS": 26, "r²SCAN": 26}, "Huang_Rhys_factor": {"HSE06": 41.0, "DD-r²SCAN": 41.0, "HISS": 44.0, "r²SCAN": 38.0}}, {"charge": -1, "net_spin_μB": 0, "structure_in_HSE06": "One C lies 0.78 Å from a 3-fold site of O, with 1 O at 1.57 Å, 2 Hf at 2.14 to 2.20 Å, 1 Y at 2.42 Å and 1 Zr at 2.43 Å. One Y lies on a 7-fold site of Zr, with 7 O at 2.17 to 2.97 Å and 1 C at 2.42 Å. Those two atoms are 2.42 Å apart.", "relaxation_energy_eV": {"HSE06": 1.1, "DD-r²SCAN": 1.13, "HISS": 1.19, "r²SCAN": 1.03}, "phonon_energy_meV": {"HSE06": 26, "DD-r²SCAN": 27, "HISS": 27, "r²SCAN": 26}, "Huang_Rhys_factor": {"HSE06": 35.0, "DD-r²SCAN": 35.0, "HISS": 37.0, "r²SCAN": 32.0}}], "electron_capture": {"reaction": "C_O–Y_Zr(0) + e⁻ → C_O–Y_Zr(-1)", "centre": "neutral", "energy_released_eV": {"HSE06": 2.17, "DD-r²SCAN": 2.44, "HISS": 2.34, "r²SCAN": 1.8}, "Marcus's_barrier_eV": {"HSE06": 0.21, "DD-r²SCAN": 0.31, "HISS": 0.22, "r²SCAN": 0.11}, "emitted_light_eV": {"HSE06": 1.06, "DD-r²SCAN": 1.31, "HISS": 1.15, "r²SCAN": 0.77}, "its_width_at_0_K_eV": {"HSE06": 0.47, "DD-r²SCAN": 0.47, "HISS": 0.48, "r²SCAN": 0.46}, "absorbed_light_that_frees_the_carrier_eV": {"HSE06": 3.43, "DD-r²SCAN": 3.73, "HISS": 3.71, "r²SCAN": 2.98}, "doubts_on_the_cross_section": "With the coupling at C_O–Y_Zr(0) instead, HSE06 gives 2.6e-19 cm².", "direct_multiphonon_cross_section_at_300_K_cm²": {"HSE06": 2.2e-17, "DD-r²SCAN": 7.6e-19, "HISS": 1.1e-17, "r²SCAN": 6.2e-16}, "its_range_among_the_hybrids_in_decades": 1.5, "in_HSE06": {"coupling_eV_per_u½Å": 0.04, "coupling_taken_at": "C_O–Y_Zr(-1)", "Sommerfeld_factor_at_300_K": 1.0, "coefficient_at_300_K_cm³_per_s": 2e-10, "cross_section_cm²": {"150 K": 7.2e-18, "450 K": 7.3e-17}, "its_activation_energy_near_300_K_eV": 0.07}}, "hole_capture": {"reaction": "C_O–Y_Zr(-1) + h⁺ → C_O–Y_Zr(0)", "centre": "attractive", "energy_released_eV": {"HSE06": 3.45, "DD-r²SCAN": 3.89, "HISS": 4.15, "r²SCAN": 2.67}, "barrier_rests_on_an_extended_curve_in": "HSE06, DD-r²SCAN, HISS and r²SCAN", "Marcus's_barrier_eV": {"HSE06": 1.09, "DD-r²SCAN": 1.49, "HISS": 1.61, "r²SCAN": 0.55}, "emitted_light_eV": {"HSE06": 2.19, "DD-r²SCAN": 2.6, "HISS": 2.79, "r²SCAN": 1.48}, "its_width_at_0_K_eV": {"HSE06": 0.53, "DD-r²SCAN": 0.53, "HISS": 0.54, "r²SCAN": 0.51}, "absorbed_light_that_frees_the_carrier_eV": {"HSE06": 4.55, "DD-r²SCAN": 5.02, "HISS": 5.35, "r²SCAN": 3.7}, "doubts_on_the_cross_section": "With the coupling at C_O–Y_Zr(-1) instead, HSE06 gives 1.6e-24 cm². An attractive centre often captures much faster through its hydrogen-like states.", "direct_multiphonon_cross_section_at_300_K_cm²": {"HSE06": 2.6e-23, "DD-r²SCAN": "under 1e-24", "HISS": "under 1e-24", "r²SCAN": 1.8e-18}, "in_HSE06": {"coupling_eV_per_u½Å": 0.029, "coupling_taken_at": "C_O–Y_Zr(0)", "Sommerfeld_factor_at_300_K": 9.0, "coefficient_at_300_K_cm³_per_s": 1.9e-16, "cross_section_cm²": {"150 K": "under 1e-24", "450 K": 7.5e-22}, "its_activation_energy_near_300_K_eV": 0.19}}, "agreement_between_methods": {"the_level_lies": {"in the gap's upper half": "HSE06, DD-r²SCAN, HISS and r²SCAN"}, "the_lower_barrier_on_the_curves_is": {"the electron's": "HSE06, DD-r²SCAN, HISS and r²SCAN"}, "the_electron's_capture_is": {"inverted": "HSE06, DD-r²SCAN, HISS and r²SCAN"}, "the_hole's_capture_is": {"inverted": "HSE06, DD-r²SCAN, HISS and r²SCAN"}, "range_of_λ_among_the_hybrids_as_percent_of_its_mean": 8}, "atoms_in_HSE06": {"orbital_that_takes_the_carrier": "By Löwdin's projections at x = 0.5 and one k-point, which can make like atoms differ, it has 51% on C1 (mostly p), 11% on Hf2 (mostly d), 10% on O1 (mostly p) and 7% on Y1 (mostly d), and 1% on the half of the atoms that is furthest from the defect.", "bonds_and_near_distances_that_change_most_Å_from_0_to_-1": ["Hf3–O1 2.882 → 2.527", "Zr1–C1 2.725 → 2.426", "O1–C1 1.411 → 1.567", "O10–Zr1 2.125 → 2.256", "O7–Y1 2.376 → 2.483", "C1–Y1 2.519 → 2.417"], "columns": "atom | place at x = 0, in Å from the defect's middle | move to x = 1, in Å | moments at x = 0 and 1, in μB | Bader charges likewise", "nearest_atoms": ["C1 | -0.59 -0.66 0.90 | -0.07 -0.05 -0.11 | 0.50 0.00 | -0.60 -1.15", "Y1 | 0.59 0.66 -0.90 | -0.09 -0.05 0.03 | 0.08 0.00 | 2.25 2.23", "O1 | -1.98 -0.90 0.85 | -0.20 -0.13 0.18 | 0.15 0.00 | -1.26 -1.23", "Hf2 | 0.93 -2.10 1.61 | -0.07 0.03 0.00 | 0.11 0.00 | 2.68 2.65", "O4 | -1.21 -0.39 -1.82 | 0.01 -0.03 -0.13 | 0.02 0.00 | -1.36 -1.36", "O5 | -0.55 2.11 -2.24 | -0.01 0.00 -0.01 | 0.00 0.00 | -1.40 -1.41", "O6 | -0.66 2.17 0.40 | 0.01 0.02 0.01 | 0.01 0.00 | -1.39 -1.40", "O7 | 2.21 1.76 -2.23 | 0.00 0.00 -0.01 | 0.01 0.00 | -1.39 -1.39", "O8 | -0.72 -3.19 0.30 | 0.00 -0.05 0.02 | 0.00 0.00 | -1.37 -1.37", "Zr1 | -1.96 -2.05 -1.00 | 0.05 0.10 0.12 | 0.03 0.00 | 2.71 2.67", "O9 | -1.26 -0.21 3.54 | 0.00 0.01 0.05 | 0.02 0.00 | -1.36 -1.36", "Hf3 | -4.47 -2.08 1.70 | 0.08 0.02 -0.01 | 0.01 0.00 | 2.75 2.76", "O10 | -3.09 -3.39 -2.20 | 0.01 0.02 0.01 | 0.00 0.00 | -1.39 -1.40"]}, "curves_in_HSE06": {"columns": "x | Q in u½Å | the cell's energy in eV above its own minimum, of C_O–Y_Zr(0) | of C_O–Y_Zr(-1). Brackets mark a point that the curve leaves out, as one charge's electrons are changing their state there or before it, and a dash one that wasn't obtained.", "points": ["-1.61 | -5.52 | 2.617 | (5.026)", "-1.19 | -4.10 | 1.409 | 3.610", "-0.79 | -2.70 | 0.604 | 2.440", "-0.38 | -1.31 | 0.140 | 1.498", "0.00 | 0.00 | 0.000 | 0.816", "0.25 | 0.86 | 0.060 | 0.474", "0.50 | 1.72 | 0.241 | 0.219", "0.75 | 2.57 | 0.544 | 0.057", "1.00 | 3.43 | 0.973 | 0.000", "1.40 | 4.79 | 1.916 | 0.166", "1.74 | 5.97 | 3.031 | 0.634", "2.06 | 7.08 | (4.382) | 1.437", "2.38 | 8.16 | – | 2.644"]}, "host_crystal": {"primitive_cell_Å": ["0.0000 5.0511 0.0000", "-0.0077 0.0000 5.0781", "5.2654 0.0000 -0.0080"], "supercell_matrix": [[-2, 1, -1], [1, -2, -1], [-1, -2, 1]], "nearest_image_Å": 12.5, "means_over_directions_in_r²SCAN": {"optical_permittivity": 4.88, "static_permittivity": 23.6, "mean_longitudinal_optical_phonon_meV": 83}, "masses_of_one_band_and_valley_in_HSE06": {"electron": {"density_of_states": 1.8, "harmonic_mean": 1.8}, "hole": {"density_of_states": 2.5, "harmonic_mean": 1.7}}}, "notes_on_the_results": {"notes_with_values_in_HSE06_unless_they_name_another_method": ["C_O–Y_Zr(0) is never the lowest charge (a negative U), by at least 0.01 eV: +1 and -1 are equal at 3.32 eV from the valence band's edge, though their lowest states and its own aren't all on one kind of site.", "This C_O–Y_Zr(-1) lies 0.14 eV above the lowest that was found at that charge, which lies on site 3 of O's 4 kinds (2 Hf and 2 Zr at a mean 2.19 Å in the crystal). The level between the two charges' lowest states, which needs a change of site, is at 3.31 eV from the valence band's edge."]}, "run_times": ["HSE06 relaxation and search for lower electronic states in our DFT code, 4 runs (144 atoms): 30 to 42 s each on one H100.", "HSE06 in our DFT code: both charges' relaxations, the points of both curves, and the searches for lower electronic states (144 atoms): 249 s on one H100.", "HSE06 relaxation of the perfect supercell, and band edges in the primitive cell, in our DFT code (144 atoms): 24 s on one H200.", "HSE06 electron–phonon couplings with the band edges in our DFT code (144 atoms): 169 s on one H100.", "DD-r²SCAN in our DFT code: both charges' relaxations, the points of both curves, and the searches for lower electronic states (144 atoms): 277 s on one H100.", "DD-r²SCAN relaxation of the perfect supercell, and band edges in the primitive cell, in our DFT code (144 atoms): 24 s on one H200.", "HISS in our DFT code: both charges' relaxations, the points of both curves, and the searches for lower electronic states (144 atoms): 368 s on one H100.", "HISS relaxation of the perfect supercell, and band edges in the primitive cell, in our DFT code (144 atoms): 34 s on one H200.", "r²SCAN in our DFT code: both charges' relaxations, the points of both curves, and the searches for lower electronic states (144 atoms): 1,146 s on 32 vCPUs (AMD EPYC 9755).", "r²SCAN relaxation of the perfect supercell, and band edges in the primitive cell, in our DFT code (144 atoms): 17 s on 32 vCPUs (AMD EPYC)."]}